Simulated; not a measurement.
{"formula": "RbMnBr2Cl", "space_group": "R-3m", "property": "altermagnetism and spin splitting", "method": {"name": "r²SCAN+U+rVV10 (U = 1.7 eV on Mn)", "program": "dft", "known_error": "Its classing of a given order agreed with a second analysis for all 137 antiferromagnets in our tests, so it is as sure as the calculated order and structure."}, "notes": ["In the calculated order, spins are opposed in all of the Mn1–Mn2 pairs at 3.27 Å. An element's sites are numbered as they come in the structure. The real crystal's pattern can be another.", "The remaining notes are on the crystal's structure and ground state.", "In our tests on five chlorides and bromides, the gap in r²SCAN with a U was up to 1.5 eV too narrow.", "r²SCAN+U+rVV10 can choose the wrong magnetic order, or give one to a crystal that really has none."], "values": {"is_altermagnet": false, "largest_spin_moment_within_a_sphere_μB": 4.53}, "structure": {"cell": {"a": 7.337, "c": 27.876}, "sites": [["Rb", "3a", 0, 0, 0], ["Rb", "6c", 0, 0, 0.2254], ["Mn", "3b", 0, 0, 0.5], ["Mn", "6c", 0, 0, 0.3826], ["Br", "18h", 0.1672, 0.8328, 0.558], ["Cl", "9e", 0.5, 0, 0]], "relaxed_in": "r²SCAN+U+rVV10 (U = 1.7 eV on Mn)", "starting_structure": "a calculated one, made by putting other elements into a structure from the Materials Project or the Crystallography Open Database and relaxing it with the learned potential PET-OMat"}, "ground_state": {"method": "r²SCAN+U+rVV10", "program": "dft", "energy_above_hull_meV_per_atom": 7, "magnetic_order": "antiferromagnetic"}, "notes_on_the_results": {"notes": ["It isn't an altermagnet, since a translation takes one spin's atoms to the other's, which makes the two spins' bands the same at every k-point. None of the orders that were searched is one."]}}